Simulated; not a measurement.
{"formula": "Ag2Mn3(P2O7)2", "space_group": "P-1", "property": "effective masses", "method": {"name": "r²SCAN+U without spin–orbit coupling or phonons, as the bare bands' conductivity masses, averaged over each edge's carriers at 300 K", "program": "The DFT code and BoltzTraP2 26.3.1"}, "notes": ["A carrier's mass is the harmonic mean over directions.", "The distance to the next band is the least at one k-point, among the states within 0.1 eV of the edge.", "The moments are held in their order, which a real crystal may have lost at 300 K. Another order, even of nearly the same energy, can halve or double a heavy mass.", "Values are capped at 50 mₑ. A heavier mass is only rough, and the interpolation's noise can make it far too light.", "These masses can depend strongly on the U, and with the same U two codes differed by a quarter in one of our tests. Real carriers in such a crystal may hop as small polarons, which are left out.", "The remaining notes are on the crystal's structure and ground state.", "In our tests on oxides of divalent Mn or Ni, the gap in r²SCAN with a U was mostly too narrow, by up to 1.8 eV.", "r²SCAN+U can choose the wrong magnetic order, or give one to a crystal that really has none."], "caution": "Some of these results are doubtful; see the notes after them.", "values": {"electron_mass_mₑ": 0.87, "electron_masses_by_direction_mₑ": {"at 17° from b": 0.59, "at 18° from the normal to the bc plane": 0.63, "normal to the ab plane": 6.7}, "electron_density_of_states_mass_mₑ": 0.97, "effective_density_of_conduction_states_at_300_K_per_cm3": 2.4e+19, "distance_to_the_next_conduction_band_of_its_spin_eV": 1.11, "hole_mass_mₑ": "over 50", "hole_masses_by_direction_mₑ": {"at 10° from [111]": 35, "at 28° from [11−1]": "over 50", "at 12° from [1−10]": "over 50"}, "hole_density_of_states_mass_mₑ": 12, "effective_density_of_valence_states_at_300_K_per_cm3": 1.1e+21, "distance_to_the_next_valence_band_of_its_spin_eV": 0.0}, "structure": {"cell": {"a": 5.401, "b": 6.603, "c": 16.377, "alpha": 80.62, "beta": 81.73, "gamma": 72.74}, "sites": [["Ag", "2i", 0.082, 0.2785, 0.3711], ["Ag", "2i", 0.3876, 0.7396, 0.5227], ["Mn", "2i", 0.2404, 0.0326, 0.1633], ["Mn", "2i", 0.3344, 0.7105, 0.9253], ["Mn", "2i", 0.4833, 0.3736, 0.6937], ["P", "2i", 0.0874, 0.237, 0.583], ["P", "2i", 0.1257, 0.557, 0.1801], ["P", "2i", 0.222, 0.2178, 0.9603], ["P", "2i", 0.3319, 0.9056, 0.7195], ["O", "2i", 0.0188, 0.6762, 0.0938], ["O", "2i", 0.0788, 0.1585, 0.044], ["O", "2i", 0.1096, 0.0532, 0.6626], ["O", "2i", 0.0959, 0.472, 0.7566], ["O", "2i", 0.1741, 0.8578, 0.801], ["O", "2i", 0.1902, 0.1235, 0.5061], ["O", "2i", 0.2026, 0.6492, 0.4108], ["O", "2i", 0.2558, 0.3784, 0.5937], ["O", "2i", 0.2746, 0.6996, 0.2038], ["O", "2i", 0.3107, 0.3445, 0.1581], ["O", "2i", 0.368, 0.3803, 0.964], ["O", "2i", 0.3936, 0.0244, 0.9202], ["O", "2i", 0.4658, 0.7115, 0.6735], ["O", "2i", 0.4772, 0.9684, 0.2742]], "relaxed_in": "r²SCAN+U (U = 1.7 eV on Mn)", "starting_structure": "a measured one from the Crystallography Open Database"}, "ground_state": {"method": "r²SCAN+U", "program": "dft", "energy_above_hull_meV_per_atom": 0, "magnetic_order": "antiferromagnetic"}, "notes_on_the_results": {"notes": ["Holes: 34.6 mₑ at 10° from [111], 90 at 28° from [11−1] and 180 at 12° from [1−10], with a harmonic mean of 66. Their density-of-states mass, with all bands and valleys, is 12.2 mₑ. At the edge's own wavevector, the next band of its spin lies 0.06 eV lower. Among the states within 0.1 eV of the edge, that vertical distance falls to zero.", "The magnetic cell is twice as large as the crystal's primitive cell. That folds the bands, so the next band can be the same one, brought from another wavevector."], "on_the_method": {"known_error": "We have no test on magnets or on bands as narrow as its holes', whose masses depend strongly on the functional and the U, and whose real carriers often hop as small polarons."}}, "run_times": {"this_property": ["r²SCAN+U single point with band energies, 11 runs (92 atoms, 48 k-points, spin-polarised): from 3.5 min (bands at 31 k-points) to 8.2 min (bands at 104 k-points) on 16 vCPUs (AMD EPYC), summing to 72 min.", "BoltzTraP2, band interpolation and Boltzmann transport (92 atoms, 28 bands, 416 irreducible k-points): 7 s on 4 vCPUs (Intel Xeon).", "Together these used 19 vCPU-hours."]}}